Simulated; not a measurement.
{"formula": "C13H12Br2N2OZn", "space_group": "P-1", "property": "band gap", "method": {"name": "HSE06, without phonons or spin–orbit coupling, but for the values that name the coupling", "program": "dft", "known_error": ""}, "notes": ["Coordinates of k are in the reciprocal axes of the conventional cell."], "values": {"band_gap_eV": 3.26, "gap_type": "indirect, but nearly direct", "valence_top_at": "zone-boundary point k = (0.5, 0.5, 0)", "conduction_bottom_at": "zone-boundary point k = (0.5, 0.5, 0.5)", "least_direct_gap_eV": 3.27, "least_direct_gap_at": "zone-boundary point k = (0.5, 0.5, 0)", "band_gap_with_spin_orbit_eV": 3.25}, "structure": {"cell": {"a": 7.12, "b": 8.022, "c": 12.641, "alpha": 85.46, "beta": 81.95, "gamma": 83.39}, "sites": [["N", "2i", 0.0455, 0.1676, 0.2326], ["N", "2i", 0.1752, 0.273, 0.4289], ["H", "2i", -0.0123, 0.1949, 0.0774], ["H", "2i", 0.028, 0.4742, 0.8835], ["H", "2i", 0.1021, 0.401, 0.6787], ["H", "2i", 0.1679, 0.9146, 0.6625], ["H", "2i", 0.1851, 0.9053, 0.8314], ["H", "2i", 0.1877, 0.1928, 0.8398], ["H", "2i", 0.212, 0.7147, 0.3236], ["H", "2i", 0.2682, 0.8349, 0.4905], ["H", "2i", 0.3181, 0.4899, 0.0517], ["H", "2i", 0.3427, 0.3835, 0.5179], ["H", "2i", 0.3418, 0.0189, 0.069], ["H", "2i", 0.5026, 0.7375, 0.0273], ["Zn", "2i", 0.387, 0.2393, 0.3051], ["C", "2i", 0.0059, 0.2141, 0.4254], ["C", "2i", 0.0332, 0.899, 0.8561], ["C", "2i", 0.0365, 0.2083, 0.8696], ["C", "2i", 0.04, 0.8508, 0.67], ["C", "2i", 0.0537, 0.6334, 0.1059], ["C", "2i", 0.0697, 0.3462, 0.6088], ["C", "2i", 0.0668, 0.931, 0.1173], ["C", "2i", 0.103, 0.7175, 0.3929], ["C", "2i", 0.1351, 0.7843, 0.4858], ["C", "2i", 0.2051, 0.3375, 0.5186], ["C", "2i", 0.2477, 0.6136, 0.0688], ["C", "2i", 0.2611, 0.9109, 0.0788], ["C", "2i", 0.351, 0.7526, 0.0553], ["O", "2i", 0.1979, 0.2438, 0.2017], ["Br", "2i", 0.4175, 0.545, 0.7287], ["Br", "2i", 0.4775, 0.0431, 0.6802]], "relaxed_in": "r²SCAN+rVV10", "starting_structure": "a measured one from the Crystallography Open Database"}, "ground_state": {"method": "r²SCAN+rVV10", "program": "dft", "energy_above_hull_meV_per_atom": 255, "band_gap_eV": 2.51, "magnetic_order": "none"}, "notes_on_the_results": {"notes": ["At their nearest, the two edges' k-points lie 0.25 Å⁻¹ apart.", "The gap with spin–orbit coupling is HSE06's, less the 0.01 eV that the coupling takes from the gap in r²SCAN on this structure.", "The remaining notes are on the crystal's structure and ground state.", "Its volume ends 5% smaller than in the measured structure from which it began. The calculation leaves out thermal and zero-point expansion."]}, "run_times": {"this_property": ["HSE06 single point with band energies (62 atoms, 12 k-points, bands at 6 k-points): 46 s on 32 vCPUs (Intel Xeon).", "r²SCAN single point, 2 runs (62 atoms): 12 s (18 k-points) and 33 s (72 k-points) on 16 vCPUs (Intel Xeon).", "r²SCAN single point with band energies, 2 runs (62 atoms, 18 k-points): 13 s (bands at 45 k-points) and 19 s (bands at 87 k-points) on 16 vCPUs (AMD EPYC).", "r²SCAN+SOC single point with band energies (62 atoms, 18 k-points, with a search for the band edges over many further k-points): 66 s on 16 vCPUs (Intel Xeon).", "Together these used 63 vCPU-minutes.", "Of these, the runs added for a study of the band edges with spin–orbit coupling (methods run: r²SCAN, r²SCAN+SOC) used 38 vCPU-minutes.", "A calculation may also rest on runs that weren't added for it."]}}